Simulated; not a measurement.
{"formula": "ZnV2O6", "space_group": "P-31m", "property": "effective masses", "method": {"name": "r²SCAN without spin–orbit coupling or phonons, as the bare bands' conductivity masses, averaged over each edge's carriers at 300 K", "program": "The DFT code and BoltzTraP2 26.3.1"}, "notes": ["A carrier's mass is the harmonic mean over directions.", "The distance to the next band is the least at one k-point, among the states within 0.1 eV of the edge.", "Coordinates of k are in the reciprocal axes of the conventional cell.", "The remaining notes are on the crystal's structure and ground state.", "The gap in r²SCAN is typically 20 to 30% too narrow, by our tests."], "caution": "Some of these results are doubtful; see the notes after them.", "values": {"electron_mass_mₑ": 3.4, "electron_masses_by_direction_mₑ": {"in the ab plane": 2.9, "along c": 5.3}, "electron_density_of_states_mass_mₑ": 8.0, "effective_density_of_conduction_states_at_300_K_per_cm3": 5.7e+20, "conduction_bottom_at": "M", "distance_to_the_next_conduction_band_eV": 0.01, "hole_mass_mₑ": 1.3, "hole_masses_by_direction_mₑ": {"in the ab plane": 2.3, "along c": 0.66}, "hole_density_of_states_mass_mₑ": 7.5, "effective_density_of_valence_states_at_300_K_per_cm3": 5.2e+20, "valence_top_at": "near k = (0.29, 0, 0)", "distance_to_the_next_valence_band_eV": 0.2}, "structure": {"cell": {"a": 4.834, "c": 4.436}, "sites": [["Zn", "1a", 0, 0, 0], ["V", "2d", "1/3", "2/3", 0.5], ["O", "6k", 0.3564, 0, 0.2703]], "relaxed_in": "r²SCAN", "starting_structure": "a calculated one from the Open Quantum Materials Database"}, "ground_state": {"method": "r²SCAN", "program": "dft", "energy_above_hull_meV_per_atom": 99, "magnetic_order": "none"}, "notes_on_the_results": {"notes": ["The remaining notes are on the crystal's structure and ground state.", "Another structure of this formula, one from the Materials Project in space group C2/m, lies 93 meV per atom below the crystal."], "on_the_method": {"known_error": "We have no test on bands as narrow as its electrons', whose masses depend strongly on the functional, and whose real carriers often hop as small polarons, while in our tests the holes' masses of nine semiconductors were 13% off HSE06's."}}, "run_times": {"this_property": ["r²SCAN single point with band energies, 4 runs (9 atoms, 5×5×5 k-mesh): from 5 s (bands at 1 k-point) to 12 s (bands at 281 k-points) on 4 vCPUs (Intel Xeon), summing to 35 s.", "r²SCAN single point with band energies, 2 runs (9 atoms, 5×5×5 k-mesh, bands at 320 k-points): 7 s each on 16 vCPUs (AMD EPYC).", "BoltzTraP2, band interpolation and Boltzmann transport (9 atoms, 8 bands, 592 irreducible k-points): 12 s on 4 vCPUs (AMD EPYC).", "Together these used 6.9 vCPU-minutes."]}}